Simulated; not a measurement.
{"formula": "YAu2", "space_group": "I4/mmm", "property": "core-level binding energy in X-ray photoemission", "of": {"line": "Au 4f7/2"}, "method": {"name": "HSE06 without the valence electrons' spin–orbit coupling, with a core electron lifted to the Fermi level on one atom in a supercell of 27 atoms, and the valence electrons relaxed (ΔSCF)", "program": "dft", "known_error": "In our tests without moments, this calculation in HSE06 put 15 measured lines of elements past Ti too low by 0.4 to 2.8 eV, so only differences between one element's crystals should be set against measurements."}, "notes": ["The energies are the calculation's own, with no measured line to set their scale. In the supercell, the DFT code's search for a lower state of the electrons was off. Satellites, vibrations and surfaces are left out."], "values": {"binding_energy_from_the_fermi_level_eV": 83.61, "counted_from": "the Fermi level"}, "structure": {"cell": {"a": 3.727, "c": 9.014}, "sites": [["Y", "2a", 0, 0, 0], ["Au", "4e", 0, 0, 0.3347]], "relaxed_in": "r²SCAN", "starting_structure": "a calculated one from the Materials Project"}, "ground_state": {"method": "r²SCAN", "program": "dft", "energy_above_hull_meV_per_atom": 0, "magnetic_order": "none"}, "notes_on_the_results": {"notes": ["The same calculation in plain r²SCAN gives 84.76 eV. Part of that difference is the core's own, and alike in all of the element's crystals.", "The energies include +0.05 eV, by which a finer search of the k-points moves their zero in the ground state's own functional."]}, "run_times": {"this_property": ["HSE06 single point (3 atoms, 512 k-points): 14 s on 16 vCPUs (AMD EPYC).", "HSE06 ΔSCF core-level binding energy from a ground state and a spin-polarised core-hole run (27 atoms, 45 k-points): 22 min on 16 vCPUs (AMD EPYC).", "r²SCAN single point (3 atoms, 405 k-points): 11 s on 4 vCPUs (AMD EPYC).", "r²SCAN ΔSCF core-level binding energy from a ground state and a spin-polarised core-hole run (27 atoms, 45 k-points): 76 s on 16 vCPUs (AMD EPYC).", "Together these used 6.4 vCPU-hours."]}}